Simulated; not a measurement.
{"subject": "Segregation of B as an interstitial to the coincidence interface of IrAl(110) with O-terminated α-quartz SiO2(0001)", "series": ["Guests as interstitials at the coincidence interface of IrAl(110) with O-terminated α-quartz SiO2(0001), in which the guest changes", "B as an interstitial at the interfaces of IrAl (CsCl type), in which the other material or the faces that meet changes"], "method": "Plane-wave PAW r²SCAN, at a cutoff of 570 eV, with no spin–orbit coupling, zero-point energy or entropy. The periodic cell has 228 sites and one guest for every 1.27 nm² of the interface, 8.5 Å from its images. Its size is fixed, and its second interface, whose atoms are held, is 12.9 Å away across the IrAl. The learned potential PET-MAD proposed forms at the interface from 66 starts. r²SCAN relaxed 10 of those forms, mostly the likeliest to be lowest. The perfect crystal, in a cell of 128 sites, was searched likewise. One of the forms at the interface came instead from our search for this guest's hops. The potential also started the guest on the host's sites, with that atom pushed into a hole or onto the face, and in further holes. Forms that DFT found lower from those are included. Throughout, the perfect crystal included, the guest is an added atom. It may prefer another sort of site, which isn't compared here. A guest beside a vacancy wasn't tried, and a large one may lie lower there. Nor was it tried on the sites of the SiO2 or inside that, where it may lie lower. Relaxations ran to 0.015 eV/Å, looser than the program's default, on 3 k-points with a Gaussian smearing of 0.25 eV. Each energy is a single point on 19 k-points, at a smearing of 0.15 eV, with a search for lower electronic states, extrapolated to no smearing. In those the program solves a few k-points and interpolates to the rest, which isn't its default, and the search's trials take a coarser mesh. The other cells' meshes are about as dense. The other methods are such single points on r²SCAN's lowest structures, scaled to their own volume of IrAl: PBEsol (510 eV, lengths × 0.9984) and RPBE (510 eV, lengths × 1.0128). Neighbours are an element's atoms up to 1.25 times as far as its nearest. A segregation energy is a form's energy less that of the guest's lowest form in the perfect crystal, so a negative one means that the interface binds it. The perfect crystal's lowest form was also relaxed in r²SCAN in a cell of 432 sites. That changes its lowest energy by -0.14 eV in r²SCAN, and the segregation energies count from there. PBEsol and RPBE take r²SCAN's change. Whether the guest would dissolve or precipitate isn't tested.", "known_errors": "In our tests on 6 cases at interfaces, twice the area moved the lowest segregation energy by 0.04 eV on average (8% of the mean size, and at most 0.11 eV), and the change in the work of separation by 0.07 eV on average (8% of the mean size, and at most 0.18 eV). Harder searches on other potentials found a form over 0.05 eV lower, in the bulk or at the interface, in none of 20 random cases, and on the faces in 4 of 20. None of those tests had a compound wire or SiO2. An added guest in a conducting compound has many forms. Perfect IrAl is barely stable against vacancies, and in r²SCAN slightly unstable. ", "lab_check": "Too few measurements could be compared to pass or fail our segregation energies at interfaces. Against the only one, a loosely measured enthalpy at Al's interface with Al₂O₃, r²SCAN bound the guest too weakly, by 57% of the measured size.", "clean_interface": {"method": "r²SCAN", "surface_cells_of_wire_and_partner": [10, 6], "angle_between_their_shortest_lattice_vectors_deg": 0.0, "wire_strain_percent": 0, "partner_principal_strains_percent": [1.4, -0.6], "wire_thickness_A": 12.9, "partner_thickness_A": 11.5, "wire_atoms_in_a_full_layer": 20, "wire_atoms_added_at_the_interface": 6, "wires_outer_layers": [{"atoms": 6, "spacing_from_the_partners_first_layer_A": 0.51}, {"atoms": 20, "spacing_from_the_partners_first_layer_A": 2.4}], "pairs_across_the_interface": {"Al-O": {"shortest_A": 1.7, "within_2.24_A": {"pairs_per_nm2": 14.2, "mean_A": 1.84}}, "Al-Si": {"shortest_A": 3.0}, "Ir-O": {"shortest_A": 3.05}, "Ir-Si": {"shortest_A": 4.02}}, "work_of_separation_J_m2": 6.38, "parted_face": "The faces keep the interface's own arrangement or number of atoms, so they aren't both perfect.", "work_of_adhesion_against_a_perfect_face_J_m2": 5.23, "work_of_parting_one_layer_within_the_wire_J_m2": 3.75, "bonds_that_the_partners_bare_face_formed_A": {"O-O": [1.61, 1.61, 1.61, 1.61, 1.62, 1.62]}, "partner": "Every layer of it has distorted, by 0.19 to 1.0 Å.", "found_by": "learned potentials' searches over translations and the number of the wire's formula units, with the lowest forms relaxed in r²SCAN. The orientation and termination were chosen, and the interface was kept sharp.", "antisites": "The clean interface already has Ir on sites of the crystal's Al (1.3 to 1.4 Å from the plane). Sites here are named by their atoms in the clean cell. So a guest or vacancy in such an atom's place is really on the other sublattice, and its binding includes that antisite's removal, while the other element in its place restores the crystal's order."}, "doubts": ["Some of these results are doubtful; see the notes after them."], "in_the_perfect_crystal": [{"form": "interstitial", "r²SCAN": {"nearest_site_of_the_clean_cell_A": 1.5, "guest_to_neighbours_A": {"Ir": [1.83, 1.83], "Al": [2.21, 2.21, 2.21, 2.21]}, "guest_Voronoi_volume_A3": 9.0, "largest_move_of_the_host_A": 0.33, "guest_Bader_charge_e": -0.34}}, {"form": "interstitial", "r²SCAN": {"nearest_site_of_the_clean_cell_A": 1.5, "guest_to_neighbours_A": {"Al": [1.91, 1.91], "Ir": [2.16, 2.16, 2.16, 2.16]}, "guest_Voronoi_volume_A3": 8.9, "largest_move_of_the_host_A": 0.41, "guest_Bader_charge_e": -1.28, "above_the_lowest_eV": 0.34}}], "at_the_interface": [{"form": "interstitial, with an atom of Al pushed out of its site, on the plane", "such_places_per_nm2": 0.79, "r²SCAN": {"site_without_the_guest": {"neighbours": "3 O at a mean 1.92 Å", "Voronoi_volume_A3": 12.3}, "guest_to_the_pushed_atom_A": 3.98, "guest_off_that_site_A": 1.87, "guest_to_neighbours_A": {"O": [1.47], "Ir": [2.02, 2.15, 2.22]}, "guest_Voronoi_volume_A3": 11.5, "largest_move_of_the_host_but_for_the_pushed_atom_A": 0.57, "guest_Bader_charge_e": 0.77, "segregation_energy_eV": -6.04}}, {"form": "interstitial, 0.2 Å from the plane, towards the SiO2", "such_places_per_nm2": 0.79, "r²SCAN": {"nearest_site_of_the_clean_cell_A": 1.79, "guest_to_neighbours_A": {"O": [1.33]}, "guest_Voronoi_volume_A3": 13.1, "largest_move_of_the_host_A": 1.16, "guest_Bader_charge_e": 1.16, "segregation_energy_eV": -5.89}}, {"form": "interstitial, on the plane", "such_places_per_nm2": 0.79, "r²SCAN": {"nearest_site_of_the_clean_cell_A": 1.7, "guest_to_neighbours_A": {"O": [1.48], "Ir": [2.04, 2.08, 2.29]}, "guest_Voronoi_volume_A3": 9.6, "largest_move_of_the_host_A": 0.69, "guest_Bader_charge_e": 0.55, "segregation_energy_eV": -5.58}}, {"form": "interstitial, 0.3 Å from the plane", "such_places_per_nm2": 0.79, "r²SCAN": {"nearest_site_of_the_clean_cell_A": 1.9, "guest_to_neighbours_A": {"Ir": [1.92, 2.05, 2.06]}, "guest_Voronoi_volume_A3": 15.4, "largest_move_of_the_host_A": 0.18, "guest_Bader_charge_e": 0.48, "segregation_energy_eV": -5.52}}, {"form": "interstitial, on the plane", "such_places_per_nm2": 0.79, "r²SCAN": {"nearest_site_of_the_clean_cell_A": 1.79, "guest_to_neighbours_A": {"O": [1.46], "Ir": [2.01, 2.02]}, "guest_Voronoi_volume_A3": 10.2, "largest_move_of_the_host_A": 0.69, "guest_Bader_charge_e": 0.93, "segregation_energy_eV": -5.36}}, {"form": "interstitial, 1.6 Å from the plane", "such_places_per_nm2": 0.79, "r²SCAN": {"nearest_site_of_the_clean_cell_A": 1.79, "guest_to_neighbours_A": {"Ir": [1.95, 1.96, 2.2], "Al": [2.25, 2.3]}, "guest_Voronoi_volume_A3": 12.1, "largest_move_of_the_host_A": 0.51, "guest_Bader_charge_e": -0.22, "segregation_energy_eV": -5.07}}], "lowest_form": {"segregation_energy_eV": {"r²SCAN": -6.04, "PBEsol": -5.73, "RPBE": -5.27}, "agreement": "The methods agree on the sign. In r²SCAN, PBEsol and RPBE the interface binds the guest. They span 0.77 eV, or 13% of the largest."}, "cohesion": {"method": "The cell is parted between its two materials by 13 Å of vacuum, with a dipole correction, and relaxed. The change in the work of separation is the guest's energy on the faces less that in its lowest form at the interface (Rice and Wang's measure), so a positive one strengthens it and a negative one embrittles it. This is ideal brittle parting, with no plasticity, and it matters only as far as the guest gathers there. r²SCAN relaxed 5 of the potential's forms on the faces. The two materials stay joined at the cell's second interface.", "lab_check": "This sort missed its lab check, of the sign of a guest's effect on adhesion. With the guest in the lowest form that counted on either face, r²SCAN (in some cases r²SCAN+rVV10) had the right sign in 12 of 13 cases where it lowers a measured adhesion, and in 6 of 11 where it raises one (3 of 11 before we found values on oxides' faces unsound, and stopped counting them). With the guest kept on the wire's face those were 9 of 13 and 9 of 11. Most of the measurements are loose, and a bare face can be far more reactive than a real one.", "doubts": ["The bare oxygen-rich face is far more reactive than a real one, and the lowest way of pairing its oxygens wasn't searched for.", "Some of these results are doubtful; see the notes after them."], "with_the_guest_on_the_face_of_the_wire": {"form": "added, 1.1 Å beneath the outermost plane of the face of IrAl, though open to the vacuum, near a site of Ir, whose atom it has pushed out", "r²SCAN": {"site_without_the_guest": {"neighbours": "3 Al at a mean 2.66 Å and 6 Ir at a mean 2.74 Å"}, "guest_to_the_pushed_atom_A": 1.93, "guest_off_that_site_A": 1.28, "guest_to_neighbours_A": {"Ir": [1.93, 2.01, 2.16]}, "largest_move_of_the_host_but_for_the_pushed_atom_A": 0.34, "guest_Bader_charge_e": 0.57, "change_in_work_function_eV": 0.08, "segregation_energy_eV": -5.25}, "change_in_work_of_separation_eV_per_guest": {"r²SCAN": 0.79, "PBEsol": 1.07, "RPBE": 0.7}, "at_this_coverage": {"r²SCAN": {"J_m2": 0.1, "percent_of_the_clean_work": 1.6}}, "agreement": "The methods agree on the sign. In r²SCAN, PBEsol and RPBE it raises the work of this parting, which may not be the easiest. They span 0.37 eV, or 35% of the largest."}, "with_the_guest_on_the_face_of_the_other_material": "No value is given. That parting may be the easier one.", "notes_on_the_results": {"doubts": ["The clean IrAl parts more easily within itself, so this isn't where the joint would break, and its own atoms may also gain by staying on the other face.", "So its faces are metastable, and the value of a guest that disturbs them is unsure by up to about 1.8 eV."]}}, "structure": {"about": "The lowest form at the interface, relaxed in r²SCAN, in Å, from the guest outwards. The interface is normal to z.", "cell": [[0.0, 8.467, 0.0], [-14.968, 0.0, 0.0], [-0.551, -0.964, 24.381]], "atoms": "B 0.00 0.00 0.00; O 0.10 0.66 1.31; Ir 1.19 0.78 -1.44; Ir -1.49 0.78 -1.34; Ir -0.23 -1.64 -1.48; Al 0.51 2.29 0.46; Al -2.02 -1.33 0.40; Si -0.99 0.40 2.57; O -2.03 -0.62 1.96; Ir 2.87 -1.25 -1.74; Ir -0.20 3.16 -1.70; O -0.06 -0.16 3.75; O 1.96 -3.13 0.93; O 0.56 3.35 1.82; O -1.68 1.78 2.98; Ir -3.16 -1.37 -1.75; O 3.33 -0.86 1.80; Ir -0.17 0.83 -3.80; Al 1.61 -3.46 -0.96; O -2.26 -3.10 0.89; Al 3.38 -2.04 0.56; Al 1.29 -1.33 -3.67; O 0.52 -2.69 3.08; Al -1.93 -3.62 -0.90; Al -1.61 -1.33 -3.68; Ir 2.84 2.81 -1.69; Al 4.31 0.74 -1.02; O 3.06 1.58 2.97; Ir -3.16 2.82 -1.69; Si 0.51 -1.59 4.26; Si 4.03 0.52 2.22; Si 1.37 -3.82 2.30; O 4.46 1.30 0.81; Ir 2.83 0.78 -3.79; Al -4.64 0.59 -1.09; Al 1.36 2.93 -3.71; Ir -3.14 0.76 -3.80; Al -1.67 2.91 -3.76; O -4.90 1.09 0.77; Ir -0.16 -3.43 -3.77; Si -3.21 -3.61 2.16; Si -1.81 2.96 4.08; O 1.98 -1.33 4.84; O -4.06 -2.36 2.72; Al -4.64 2.83 0.30; O -2.86 -1.02 4.70; Ir 4.33 -3.47 -1.21; Al 4.79 3.09 0.40; O -4.75 0.11 3.24; O -0.38 3.20 4.78; O -2.25 -4.14 3.35; Si 3.08 2.82 4.02; O -0.51 -2.06 5.43; Ir 2.87 -3.44 -3.73; O -4.23 3.74 1.68; Al 4.36 -1.33 -3.73; Si -4.25 -1.27 3.89; O 2.59 -4.29 3.26; Ir -0.15 -1.34 -5.87; Ir -3.17 -3.47 -3.77; Al 1.36 0.77 -5.83; Al -4.71 -3.43 -1.63; Al -1.66 0.77 -5.84; O 2.07 2.43 5.23; Al -4.65 -1.34 -3.78; O 5.25 0.16 3.23; Ir 5.83 -1.29 -1.62; Si -5.78 0.63 2.10; Al 4.30 2.88 -3.75; Si -1.97 -1.57 5.93; O -2.88 2.54 5.20; Si 0.65 2.72 5.92; Ir -0.15 2.89 -5.88; Ir -6.18 -1.36 -1.75; Al -4.64 2.87 -3.72; Ir 2.84 -1.36 -5.86; Ir 5.82 2.80 -1.79; O 0.09 1.39 6.64; Ir -3.14 -1.37 -5.87; O 5.75 -2.37 2.77; Si 3.18 -1.58 5.88; Al 1.35 -3.45 -5.78; O 5.56 3.62 1.85; Al -1.63 -3.46 -5.82; Si 5.65 -1.25 3.94; O 4.55 -1.74 5.04; Ir -6.15 2.91 -1.71; Ir 5.85 0.76 -3.80; O -6.87 -0.47 1.70; Ir 2.85 2.89 -5.88; O 4.55 3.09 4.61; Ir -6.14 0.77 -3.80; Ir -3.15 2.89 -5.88; O -1.82 -0.40 7.03; O -6.51 1.96 2.65; Al 4.34 0.76 -5.84; Al -4.63 0.76 -5.84; O -5.35 -1.81 4.94; Al -7.39 -1.39 0.34; Al 7.35 0.80 -1.61; O 3.28 -0.34 6.90; O -2.68 -2.85 6.59; Si -4.37 2.68 5.80; Ir 5.83 -3.46 -3.77; Si -0.89 0.72 7.72; Si 6.56 -3.65 2.18; O -5.37 3.23 4.67; O 2.82 -2.92 6.73; O 7.30 -3.12 0.79; Ir -0.15 0.77 -7.94; Ir -6.16 -3.46 -3.81; Al 4.34 -3.46 -5.81; O 0.78 3.89 7.01; O -4.84 1.23 6.33; Al 7.13 -3.61 -1.08; Al 1.35 -1.35 -7.99; Al -4.65 -3.47 -5.83; Al -1.64 -1.35 -7.97; Al 7.28 -1.36 -3.71; Si -6.75 2.99 3.87; O 5.27 1.26 6.35; Ir 5.84 -1.36 -5.89; Si 5.69 2.65 5.65; Ir 2.86 0.76 -7.95; O 7.08 -1.07 4.65; Ir -3.15 0.76 -7.94; Al 1.37 2.89 -7.97; Ir -6.15 -1.36 -5.89; Al -1.65 2.89 -7.99; Ir -0.14 -3.46 -7.93; Si 1.74 -3.54 7.77; Si 4.33 0.72 7.54; Al 7.34 2.89 -3.78; O 0.76 -2.40 8.39; Ir 5.83 2.87 -5.89; O -1.86 1.82 8.40; O 0.01 0.03 8.88; O -7.26 -4.08 3.24; O 7.10 2.42 4.89; Si -6.77 -1.63 5.67; Ir -6.14 2.87 -5.89; O -4.36 3.69 7.07; Ir 2.84 -3.46 -7.95; O 3.51 1.94 8.20; Al 4.35 -1.35 -7.99; Ir -3.15 -3.48 -7.94; Si -3.54 -3.57 7.74; Al -4.64 -1.36 -7.99; Al 7.33 0.76 -5.84; Si -5.78 0.62 7.50; Al 4.34 2.88 -8.01; O -6.64 -0.58 6.89; Si 0.46 -1.34 9.55; Al -4.66 2.88 -8.00; O 5.81 3.79 6.78; Ir 5.84 0.77 -7.98; O -4.55 -2.54 8.44; O -4.84 0.07 8.71; Al 7.31 -3.47 -5.85; O -7.19 -3.07 6.27; Ir -6.14 0.74 -7.97; O -2.51 -4.13 8.86; O 5.23 0.03 8.67; Al 1.34 0.77 -10.02; Ir -0.15 -1.36 -10.06; Si -2.06 2.95 9.53; Al -1.63 0.74 -10.05; O 2.47 -4.30 8.98; Si 2.88 2.69 9.47; O 6.00 -2.34 8.04; O 1.65 1.86 10.07; Ir -0.13 2.90 -10.01; Ir 5.84 -3.49 -7.97; Ir 2.84 -1.33 -10.05; Ir -3.14 -1.35 -10.03; Ir -6.15 -3.47 -7.97; Si -4.65 -1.32 9.51; O -6.75 1.75 8.09; Si 6.81 -3.59 7.45; Al -1.64 -3.46 -10.02; O 4.02 -2.09 9.74; Al 1.37 -3.49 -10.10; Si 5.40 -1.47 9.26; O -0.66 -1.79 10.68; Ir 2.86 2.87 -10.06; O 1.71 -1.40 10.65; O -0.70 3.10 10.41; Ir -3.14 2.87 -10.05; Al 7.32 -1.36 -8.01; O -3.27 -1.23 10.38; Al 4.37 0.72 -10.15; Al -4.62 0.76 -10.07; Al 7.35 2.88 -8.01; O -3.17 2.49 10.68; Al 4.33 -3.47 -10.03; Al 0.55 2.11 11.39; Al -4.62 -3.50 -10.08; Ir 5.86 -1.37 -10.06; O 3.90 2.87 10.75; Ir -6.14 -1.38 -10.09; Al -2.24 -2.17 11.56; Ir 5.85 2.86 -10.09; Si -7.09 2.76 9.31; Ir -0.10 1.00 -12.01; Al 3.43 -2.14 11.36; O -7.32 -4.25 8.64; Ir -6.14 2.88 -10.06; O -5.83 -1.57 10.59; O -5.83 2.94 10.35; Al 0.72 -2.33 12.10; O 6.64 2.26 10.17; Ir 2.72 0.92 -12.04; O 6.35 -1.38 10.59; Ir -3.10 0.87 -12.02; Ir -0.20 -3.36 -12.03; Al 7.37 0.75 -10.11; Al -1.66 2.91 -12.16; Al -4.94 2.00 11.57; Ir 2.92 -3.28 -12.03; Ir -3.05 -3.24 -12.03; Al 3.82 1.79 12.17; Al 7.34 -3.49 -10.17; Al -5.22 -2.29 12.13; Ir -6.00 1.00 -12.05; Ir 5.96 0.82 -12.10; Ir 5.70 -3.28 -12.05; Al 6.74 2.01 11.90; Ir -6.02 -3.42 -12.09; Al 6.83 -2.41 11.98"}, "notes_on_the_results": {"doubts": ["In r²SCAN, at the interface, the cell without the guest is magnetic, which may be an artefact."]}, "run_times": ["relaxations with the learned potential PET-MAD, which propose the guest's sites, 4 runs (128 to 228 atoms): 200 to 1,344 s each on 16 vCPUs (AMD EPYC, AMD EPYC 9755, Intel Xeon).", "r²SCAN relaxation, 5 runs (128 to 129 atoms): 101 to 266 s each on 8 vCPUs (AMD EPYC).", "r²SCAN single point, with a search for lower electronic states, in the DFT code (128 atoms): 34 s on one H200.", "r²SCAN single point, with a search for lower electronic states, in the DFT code, 3 runs (128 to 129 atoms): 322 to 614 s each on 16 vCPUs (AMD EPYC, Intel Xeon).", "PBEsol stresses of the perfect crystal, for its lattice, in the DFT code (2 atoms): 8 s on 16 vCPUs (AMD EPYC).", "PBEsol single point, with a search for lower electronic states, in the DFT code, 2 runs (128 to 129 atoms): 106 to 143 s each on 16 vCPUs (AMD EPYC).", "RPBE stresses of the perfect crystal, for its lattice, in the DFT code (2 atoms): 8 s on 16 vCPUs (AMD EPYC).", "RPBE single point, with a search for lower electronic states, in the DFT code (129 atoms): 100 s on 16 vCPUs (AMD EPYC).", "RPBE single point, with a search for lower electronic states, in the DFT code (128 atoms): 27 s on one H200.", "r²SCAN relaxation, 16 runs (228 to 433 atoms): 16 to 37 s each on one H100.", "r²SCAN relaxation, 17 runs (228 to 229 atoms): 284 to 1,397 s each on 16 vCPUs (AMD EPYC, AMD EPYC 9755, Intel Xeon).", "r²SCAN single point, with a search for lower electronic states, in the DFT code, 9 runs (129 to 433 atoms): 51 to 289 s each on one H100.", "r²SCAN single point, with a search for lower electronic states, in the DFT code, 4 runs (229 atoms): 803 to 1,723 s each on 32 vCPUs (AMD EPYC, Intel Xeon).", "PBEsol single point, with a search for lower electronic states, in the DFT code, 5 runs (228 to 229 atoms): 29 to 50 s each on one H100.", "RPBE single point, with a search for lower electronic states, in the DFT code, 5 runs (228 to 229 atoms): 29 to 60 s each on one H100."]}